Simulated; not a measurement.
{"formula": "K4Cd2PbSn", "space_group": "Amm2", "property": "spin–orbit splittings at the band edges", "method": {"name": "r²SCAN with spin–orbit coupling", "program": "dft", "known_error": "In our tests on 11 semiconductors with no atom heavier than tellurium, r²SCAN's split-off energies were typically 5% under the measured ones (in Carrier and Wei, arXiv:cond-mat/0403409), while its gaps are usually too narrow, and its spin splittings have had only one test against measurement (Sakano et al., arXiv:1205.3005)."}, "notes": ["The bands, and so the gap, were made self-consistent with spin–orbit coupling, with no atom moved.", "Coordinates of k are in the reciprocal axes of the conventional cell.", "The remaining notes are on the crystal's structure and ground state.", "The ground state's two gaps alone don't show whether spin–orbit coupling has inverted the bands.", "Without spin–orbit coupling, the gap in r²SCAN of a compound of Pb, Bi or Po can be far wider than the real one, as it is in PbTe and Bi₂Te₃."], "caution": "Some of these results are doubtful; see the notes after them.", "values": {"r²SCAN_gap_without_the_coupling_eV": 0.14, "r²SCAN_gap_with_the_coupling_eV": 0.15, "valence_top_at": "near k = (0, 0.97, 0)", "conduction_bottom_at": "near k = (0.01, 0.01, 0.06)", "valence_spin_splitting_meV": 10, "valence_spin_splitting_coefficient_α_eV_Å": 0.33, "conduction_spin_splitting_meV": 7}, "structure": {"cell": {"a": 6.479, "b": 10.977, "c": 8.613}, "sites": [["K", "4d", 0, 0.1721, 0], ["K", "4e", 0.5, 0.1735, 0.2891], ["Cd", "4c", 0.2509, 0, 0.6486], ["Pb", "2a", 0, 0, 0.3775], ["Sn", "2b", 0.5, 0, 0.9126]], "relaxed_in": "r²SCAN", "starting_structure": "a calculated one from the Open Quantum Materials Database"}, "ground_state": {"method": "r²SCAN", "program": "dft", "energy_above_hull_meV_per_atom": 0, "magnetic_order": "none"}, "notes_on_the_results": {"notes": ["In so narrow a gap the coupling may have inverted the bands, which this calculation doesn't check.", "r²SCAN's gap with the coupling, 0.15 eV, is well under HSE06's with spin–orbit coupling, 0.27, which can make the spin splittings many times too large.", "Without the coupling, neither edge is a threefold level that lies clear of the other bands, so no split-off energy is given.", "Spins at the valence edge: the band's two branches lie 10 meV apart. The edge lies 0.016 Å⁻¹ from the zone-boundary point k = (0, 1, 0), where time reversal makes them meet, and 2.4 meV higher than the band there. Near that point they part by 2αk, with a linear coefficient α of 0.33 eV Å along [0 1 0], 0.06 along [1 0 0], and next to nothing at right angles to both. The spins keep mostly to one axis, along [1 0 0]. Their component along it makes up 97% of their squared length, with each direction of k weighted by its splitting squared. Rashba's pattern makes up 34% of the spins' squared length, with the same weights.", "Spins at the conduction edge: the band's two branches lie 7.1 meV apart. The edge lies 0.047 Å⁻¹ from Γ, where time reversal makes them meet, and 4.5 meV lower than the band there. Near Γ they part by 2αk, with α of 0.36 eV Å along [1 0 0], 0.19 along [0 1 0], and next to nothing at right angles to both. But the edge lies in a direction in which they part far less, so it has been moved by something else, and no linear coefficient describes it."]}, "run_times": {"this_property": ["r²SCAN+SOC single point with band energies (8 atoms, 75 k-points, with a search for the band edges over many further k-points): 30 s on 16 vCPUs (AMD EPYC)."]}}